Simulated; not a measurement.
{"formula": "PtAgZn2", "space_group": "P4/mmm", "property": "plasma frequency and Fermi velocity", "method": {"name": "r²SCAN", "program": "The DFT code and BoltzTraP2 26.3.1", "known_error": "In our tests on 28 metals, its plasma frequencies missed the measured ones by 13% in the median and were mostly too high, most of all in the magnets Fe and FeSn, at 1.7 and 2.6 times the measured."}, "notes": ["BoltzTraP2 interpolated the bands from 315 irreducible k-points. The sums over the Fermi surface are at 300 K, without spin–orbit coupling. The plasma frequency is Drude's, unscreened. All electrons are taken to have one mean free path λ, which isn't calculated. Correlations that make electrons heavier are left out."], "caution": "The crystal's structure or ground state is in some doubt; see the notes after the results.", "values": {"plasma_frequency_eV": 7.37, "rms_fermi_velocity_1e5_m_per_s": 12.5, "resistivity_times_mean_free_path_1e-16_ohm_m2": 11.9, "lowest_plasma_frequency_eV": 6.65, "highest_plasma_frequency_eV": 8.63, "resistivity_times_mean_free_path_along_best_axis_1e-16_ohm_m2": 9.29, "resistivity_times_mean_free_path_along_worst_axis_1e-16_ohm_m2": 13.8}, "structure": {"cell": {"a": 2.84, "c": 7.39}, "sites": [["Pt", "1a", 0, 0, 0], ["Ag", "1b", 0, 0, 0.5], ["Zn", "2h", 0.5, 0.5, 0.2345]], "relaxed_in": "r²SCAN", "starting_structure": "a calculated one from the Alexandria database"}, "ground_state": {"method": "r²SCAN", "program": "dft", "energy_above_hull_meV_per_atom": 51, "magnetic_order": "none"}, "notes_on_the_results": {"notes": ["The plasma frequency is 6.65 eV in the ab plane and 8.63 along c, with a root mean square of 7.37. On their own k-mesh, these sums have 0.20 states per eV and atom at the Fermi level.", "The resistivity times λ is 13.8 × 10⁻¹⁶ Ω m² in the ab plane and 9.29 along c, with a harmonic mean of 11.9.", "The remaining notes are on the crystal's structure and ground state.", "Another structure of this formula, one built by analogy in space group Fm-3m, lies 13 meV per atom below the crystal."]}, "run_times": {"this_property": ["r²SCAN single point with band energies, 3 runs (4 atoms, 726 k-points): from 15 s (bands at 126 k-points) to 24 s (bands at 320 k-points) on 4 vCPUs (Intel Xeon), summing to 56 s.", "BoltzTraP2, band interpolation and Boltzmann transport, 2 runs (4 atoms, 5 bands): 11 s (126 irreducible k-points) and 13 s (315 irreducible k-points) on 4 vCPUs (AMD EPYC).", "Together these used 5.3 vCPU-minutes."]}}